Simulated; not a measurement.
{"formula": "Gd6BiO12", "space_group": "R-3", "property": "shifts of the vibrations at Γ with pressure", "method": {"name": "harmonic modes at Γ, from force constants by displacements in r²SCAN, in cells with 2% less and more volume, with the shape and atoms relaxed, in the same magnetic order", "program": "The DFT code, with our own scripts for the modes and their slopes", "known_error": "In our only test on a metal, Sb, the slope was nearly twice the measured one, while in 14 insulators without moments, half of 62 measured slopes, all under 10 cm⁻¹ per GPa, were met within 0.4."}, "notes": ["A Grüneisen parameter is −d ln ν/d ln V, and a slope is that times the frequency over the bulk modulus, both at zero pressure and 0 K.", "In our tests, two codes' Grüneisen parameters differed by up to 0.15 for lines above 170 cm⁻¹, and mostly by up to 0.4 for those from 90 to 150, and none under 90 was compared. For a line near 90 cm⁻¹ that pressure softens fast, they were −5.9 and −4.4.", "In our tests on 20 non-magnetic metals in r²SCAN, 1.5 times the k-points along each axis changed the highest line's Grüneisen parameter by 3% or less in 18, and by 10 and 14% in the other two.", "The k-points can move a metal's low modes far: in our tests a denser mesh raised one by half in one metal, and made a large imaginary one real in another.", "The vibrations are calculated without spin–orbit coupling, which can shift them with such heavy atoms.", "The remaining notes are on the crystal's structure and ground state.", "Without a U, r²SCAN can turn an insulating oxide or halide with moments into a metal.", "r²SCAN can choose the wrong magnetic order in a metal."], "caution": "Some of these results are doubtful; see the notes after them.", "structure": {"cell": {"a": 10.024, "c": 9.479}, "sites": [["Gd", "18f", 0.0464, 0.2571, 0.6489], ["Bi", "3a", 0, 0, 0], ["O", "18f", 0.0348, 0.2225, 0.3997], ["O", "18f", 0.0419, 0.2001, 0.8891]], "relaxed_in": "r²SCAN", "starting_structure": "a guess, made by putting other elements into another crystal's structure, and relaxing or resizing it with learned potentials"}, "values": {"highest_mode_slope_cm-1_per_GPa": 6.1, "highest_mode_gruneisen_parameter": 1.45, "least_gruneisen_parameter_of_modes_from_50_cm-1": 1.0, "modes": [{"frequency_cm-1": 96, "symmetry": "Eg", "allowed_in": "Raman", "gruneisen_parameter": 2.0, "slope_cm-1_per_GPa": 1.3, "kinetic_energy_and_motion": "Gd 95%"}, {"frequency_cm-1": 104, "symmetry": "Au", "allowed_in": "infrared", "gruneisen_parameter": 1.6, "slope_cm-1_per_GPa": 1.1, "kinetic_energy_and_motion": "Gd 89%"}, {"frequency_cm-1": 113, "symmetry": "Eu", "allowed_in": "infrared", "gruneisen_parameter": 1.2, "slope_cm-1_per_GPa": 0.9, "kinetic_energy_and_motion": "Gd 74%, Bi 22%"}, {"frequency_cm-1": 114, "symmetry": "Ag", "allowed_in": "Raman", "gruneisen_parameter": 1.9, "slope_cm-1_per_GPa": 1.4, "kinetic_energy_and_motion": "Gd 96%"}, {"frequency_cm-1": 121, "symmetry": "Ag", "allowed_in": "Raman", "gruneisen_parameter": 1.1, "slope_cm-1_per_GPa": 0.9, "kinetic_energy_and_motion": "Gd 98%"}, {"frequency_cm-1": 126, "symmetry": "Eg", "allowed_in": "Raman", "gruneisen_parameter": 1.9, "slope_cm-1_per_GPa": 1.6, "kinetic_energy_and_motion": "Gd 94%"}, {"frequency_cm-1": 134, "symmetry": "Eu", "allowed_in": "infrared", "gruneisen_parameter": 1.8, "slope_cm-1_per_GPa": 1.6, "kinetic_energy_and_motion": "Gd 81%"}, {"frequency_cm-1": 141, "symmetry": "Au", "allowed_in": "infrared", "gruneisen_parameter": 1.0, "slope_cm-1_per_GPa": 1.0, "kinetic_energy_and_motion": "Bi 64%, Gd 31%"}, {"frequency_cm-1": 155, "symmetry": "Ag", "allowed_in": "Raman", "gruneisen_parameter": 2.4, "slope_cm-1_per_GPa": 2.5, "kinetic_energy_and_motion": "Gd 91%"}, {"frequency_cm-1": 160, "symmetry": "Eg", "allowed_in": "Raman", "gruneisen_parameter": 2.1, "slope_cm-1_per_GPa": 2.3, "kinetic_energy_and_motion": "Gd 96%"}, {"frequency_cm-1": 162, "symmetry": "Eu", "allowed_in": "infrared", "gruneisen_parameter": 2.2, "slope_cm-1_per_GPa": 2.4, "kinetic_energy_and_motion": "Gd 54%, O 25%, Bi 22%"}, {"frequency_cm-1": 177, "symmetry": "Au", "allowed_in": "infrared", "gruneisen_parameter": 1.41, "slope_cm-1_per_GPa": 1.7, "kinetic_energy_and_motion": "Gd 92%"}, {"frequency_cm-1": 236, "symmetry": "Eg", "allowed_in": "Raman", "gruneisen_parameter": 2.2, "slope_cm-1_per_GPa": 3.5, "kinetic_energy_and_motion": "O 94%; stretches Gd–O"}, {"frequency_cm-1": 243, "symmetry": "Eu", "allowed_in": "infrared", "gruneisen_parameter": 1.81, "slope_cm-1_per_GPa": 3.0, "kinetic_energy_and_motion": "O 78%"}, {"frequency_cm-1": 256, "symmetry": "Ag", "allowed_in": "Raman", "gruneisen_parameter": 1.61, "slope_cm-1_per_GPa": 2.8, "kinetic_energy_and_motion": "O 89%"}, {"frequency_cm-1": 258, "symmetry": "Au", "allowed_in": "infrared", "gruneisen_parameter": 1.89, "slope_cm-1_per_GPa": 3.3, "kinetic_energy_and_motion": "O 89%; stretches Gd–O"}, {"frequency_cm-1": 297, "symmetry": "Eg", "allowed_in": "Raman", "gruneisen_parameter": 1.68, "slope_cm-1_per_GPa": 3.4, "kinetic_energy_and_motion": "O 94%; stretches Gd–O"}, {"frequency_cm-1": 299, "symmetry": "Au", "allowed_in": "infrared", "gruneisen_parameter": 1.37, "slope_cm-1_per_GPa": 2.8, "kinetic_energy_and_motion": "O 97%; stretches Gd–O"}, {"frequency_cm-1": 312, "symmetry": "Eu", "allowed_in": "infrared", "gruneisen_parameter": 1.77, "slope_cm-1_per_GPa": 3.8, "kinetic_energy_and_motion": "O 88%; stretches Gd–O"}, {"frequency_cm-1": 320, "symmetry": "Ag", "allowed_in": "Raman", "gruneisen_parameter": 1.61, "slope_cm-1_per_GPa": 3.5, "kinetic_energy_and_motion": "O 99%; stretches Gd–O"}, {"frequency_cm-1": 324, "symmetry": "Eu", "allowed_in": "infrared", "gruneisen_parameter": 1.56, "slope_cm-1_per_GPa": 3.4, "kinetic_energy_and_motion": "O 97%; stretches Gd–O"}, {"frequency_cm-1": 328, "symmetry": "Eg", "allowed_in": "Raman", "gruneisen_parameter": 1.58, "slope_cm-1_per_GPa": 3.5, "kinetic_energy_and_motion": "O 98%; stretches Gd–O"}, {"frequency_cm-1": 358, "symmetry": "Au", "allowed_in": "infrared", "gruneisen_parameter": 1.26, "slope_cm-1_per_GPa": 3.1, "kinetic_energy_and_motion": "O 96%; stretches Gd–O"}, {"frequency_cm-1": 361, "symmetry": "Ag", "allowed_in": "Raman", "gruneisen_parameter": 1.14, "slope_cm-1_per_GPa": 2.8, "kinetic_energy_and_motion": "O 99%; stretches Gd–O"}, {"frequency_cm-1": 368, "symmetry": "Eu", "allowed_in": "infrared", "gruneisen_parameter": 1.43, "slope_cm-1_per_GPa": 3.6, "kinetic_energy_and_motion": "O 93%; stretches Gd–O"}, {"frequency_cm-1": 377, "symmetry": "Eg", "allowed_in": "Raman", "gruneisen_parameter": 1.05, "slope_cm-1_per_GPa": 2.7, "kinetic_energy_and_motion": "O 99%; stretches Gd–O"}, {"frequency_cm-1": 378, "symmetry": "Au", "allowed_in": "infrared", "gruneisen_parameter": 1.74, "slope_cm-1_per_GPa": 4.5, "kinetic_energy_and_motion": "O 97%; stretches Gd–O"}, {"frequency_cm-1": 403, "symmetry": "Ag", "allowed_in": "Raman", "gruneisen_parameter": 1.61, "slope_cm-1_per_GPa": 4.4, "kinetic_energy_and_motion": "O 99%; stretches Gd–O"}, {"frequency_cm-1": 435, "symmetry": "Au", "allowed_in": "infrared", "gruneisen_parameter": 1.44, "slope_cm-1_per_GPa": 4.2, "kinetic_energy_and_motion": "O 100%; stretches Gd–O"}, {"frequency_cm-1": 451, "symmetry": "Ag", "allowed_in": "Raman", "gruneisen_parameter": 1.47, "slope_cm-1_per_GPa": 4.5, "kinetic_energy_and_motion": "O 99%; stretches Gd–O"}, {"frequency_cm-1": 467, "symmetry": "Eu", "allowed_in": "infrared", "gruneisen_parameter": 1.23, "slope_cm-1_per_GPa": 3.9, "kinetic_energy_and_motion": "O 99%; stretches Gd–O"}, {"frequency_cm-1": 493, "symmetry": "Eg", "allowed_in": "Raman", "gruneisen_parameter": 1.53, "slope_cm-1_per_GPa": 5.1, "kinetic_energy_and_motion": "O 100%; stretches Gd–O"}, {"frequency_cm-1": 510, "symmetry": "Au", "allowed_in": "infrared", "gruneisen_parameter": 1.35, "slope_cm-1_per_GPa": 4.7, "kinetic_energy_and_motion": "O 97%"}, {"frequency_cm-1": 543, "symmetry": "Eu", "allowed_in": "infrared", "gruneisen_parameter": 1.49, "slope_cm-1_per_GPa": 5.5, "kinetic_energy_and_motion": "O 98%"}, {"frequency_cm-1": 552, "symmetry": "Eg", "allowed_in": "Raman", "gruneisen_parameter": 1.35, "slope_cm-1_per_GPa": 5.1, "kinetic_energy_and_motion": "O 100%"}, {"frequency_cm-1": 617, "symmetry": "Ag", "allowed_in": "Raman", "gruneisen_parameter": 1.45, "slope_cm-1_per_GPa": 6.1, "kinetic_energy_and_motion": "O 100%; stretches Bi–O and Gd–O"}], "bulk_modulus_GPa": 147, "percent_change_of_axes_for_1_percent_of_volume": {"a": 0.33, "c": 0.34}}, "ground_state": {"method": "r²SCAN", "program": "dft", "energy_above_hull_meV_per_atom": 4, "magnetic_order": "ferromagnetic"}, "notes_on_the_results": {"notes": ["If it's really a metal, free electrons largely hide the infrared lines.", "A separate calculation of its harmonic spectrum, by frozen waves, found no imaginary mode at its own wavevectors.", "The remaining notes are on the crystal's structure and ground state.", "The ground state's Fermi level lies about 0.1 eV below a gap of about 2.1 eV, with 1 hole between them for every 19 atoms."]}, "run_times": {"this_property": ["r²SCAN relaxation in a fixed cell, 5 runs (19 atoms, 325 k-points, spin-polarised): from 31 s (1 step) to 65 s (4 steps) on 16 vCPUs (AMD EPYC), summing to 3.9 min.", "r²SCAN finite-difference Γ-point phonons with their ground state, 3 runs (19 atoms, 325 k-points, spin-polarised): 40 to 42 min each on 16 vCPUs (AMD EPYC), summing to 2.0 h.", "Together these used 34 vCPU-hours."]}}